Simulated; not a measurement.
{"formula": "Sr2TeSe", "space_group": "R-3m", "property": "lattice thermal conductivity", "of": {"temperature_K": 600}, "method": {"name": "the phonons' Boltzmann equation with three-phonon, four-phonon and isotope scattering, and wave-like tunnelling between branches, on forces from r²SCAN+rVV10", "program": "The DFT code, phono3py 4.13 and FourPhonon 1.3, with our own scripts for the force constants", "known_error": "In our test of r²SCAN near 300 K on 44 crystals that are bonded in three dimensions, it lay typically 13% above single crystals' measured values and 50% above polycrystals', and one in ten was off by a factor of 2."}, "notes": ["Te and Se are ordered here on sites with like surroundings, over which a real sample may mix them at random. The conductivity is the ordered model's. Scattering by disorder is left out, so the disordered alloy's may be several times lower, above all where it mixes unlike masses.", "The conductivity is a mean over directions, for the perfect lattice as it is at 0 K, whether or not that survives to this temperature.", "The force constants were fitted to the forces in 108 randomly displaced supercells, with Born charges found by perturbation theory with r²SCAN.", "The strongest bonds set the cubic forces' share, which says little of a loosely held atom.", "The carriers' medians are weighted by the heat that each mode carries, and that of the free path needn't be the product of the other two. These medians follow whichever modes still carry the heat, so more scattering can raise them.", "Branches are counted from the lowest at each wavevector.", "The phonons' mesh has 3,249 wavevectors, and a listed mode's share of the heat is that of all its equivalent wavevectors together. The modes nearest Γ also stand for the longer waves that the mesh misses, so their shares, and those of the lowest frequencies, depend on the mesh. The four-phonon rates are sampled at random, so the lifetime and share of a mode that is scattered mostly that way can be far off.", "Tunnelling between branches is in the conductivity, and is left out of the shares of the heat and of the medians.", "Wavevectors q are in the reciprocal axes of the conventional cell.", "The values leave out spin–orbit coupling.", "The remaining notes are on the crystal's structure and ground state.", "The gap in r²SCAN+rVV10 is typically 20 to 30% too narrow, by our tests.", "With spin–orbit coupling a gap in r²SCAN+rVV10 is usually too narrow, so it needn't be nearer the real one than the gap without."], "values": {"conductivity_W_per_m_K": 3.6, "conductivity_by_axis_W_per_m_K": {"a": 3.4, "b": 3.4, "c": 3.9}, "isotopically_pure_conductivity_W_per_m_K": 3.6, "conductivity_in_100_nm_grains_W_per_m_K": 2.9, "conductivity_by_axis_within_one_100_nm_grain_W_per_m_K": {"a": 2.8, "b": 2.8, "c": 3.1}, "frequency_below_which_heat_is_carried_in_100_nm_grains_cm-1": {"50%": 66, "90%": 115}, "percent_of_heat_by_the_lowest_three_branches_in_100_nm_grains": 60, "lattice_thermal_diffusivity_mm2_per_s": 2.9, "isochoric_heat_capacity_MJ_per_m3_K": 1.23, "heat_carriers": {"median_free_path_nm": 13, "median_speed_km_per_s": 1.9, "median_lifetime_ps": 6.0, "percent_of_heat_capacity_that_carries_half_the_heat": 6.7}, "frequency_below_which_heat_is_carried_cm-1": {"50%": 61, "90%": 111}, "percent_of_heat_by_frequency_cm-1": {"0 to 20": 9, "20 to 40": 18, "40 to 60": 21, "60 to 80": 18, "80 to 100": 15, "100 to 120": 13, "120 to 140": 3, "over 140": 3}, "percent_of_heat_by_branch": {"1": 28, "2": 20, "3": 17, "4": 9, "5": 11, "6": 6, "7 to 12": 8}, "modes_that_carry_the_most_heat": [{"branch": 1, "at": "q = (1/19, 1/19, 0)", "equivalent_wavevectors": 6, "frequency_cm-1": 15, "speed_km_per_s": 2.0, "lifetime_ps": 160, "percent_of_heat": 1.5}, {"branch": 3, "at": "q = (0, 0, 1/3)", "equivalent_wavevectors": 2, "frequency_cm-1": 19, "speed_km_per_s": 3.7, "lifetime_ps": 75, "percent_of_heat": 1.3}, {"branch": 1, "at": "q = (0, 1/19, 1/3)", "equivalent_wavevectors": 6, "frequency_cm-1": 14, "speed_km_per_s": 2.1, "lifetime_ps": 98, "percent_of_heat": 1.2}, {"branch": 1, "at": "q = (1/19, 1/19, 2/3)", "equivalent_wavevectors": 12, "frequency_cm-1": 25, "speed_km_per_s": 1.9, "lifetime_ps": 78, "percent_of_heat": 1.1}, {"branch": 1, "at": "q = (1/19, 0, 1/3)", "equivalent_wavevectors": 6, "frequency_cm-1": 14, "speed_km_per_s": 2.1, "lifetime_ps": 86, "percent_of_heat": 1.1}, {"branch": 2, "at": "q = (1/19, 0, 1/3)", "equivalent_wavevectors": 6, "frequency_cm-1": 14, "speed_km_per_s": 2.2, "lifetime_ps": 70, "percent_of_heat": 1.0}, {"branch": 3, "at": "q = (1/19, 0, 0)", "equivalent_wavevectors": 6, "frequency_cm-1": 18, "speed_km_per_s": 4.2, "lifetime_ps": 19, "percent_of_heat": 1.0}, {"branch": 3, "at": "q = (0, 1/19, 1/3)", "equivalent_wavevectors": 6, "frequency_cm-1": 26, "speed_km_per_s": 3.9, "lifetime_ps": 16, "percent_of_heat": 0.7}], "heat_capacity_weighted_anharmonic_linewidth_percent_of_frequency": 2.3, "that_linewidth_without_four_phonon_scattering_percent": 1.1, "cubic_forces_at_classical_thermal_displacements_percent_of_harmonic": 26, "four_phonon_percent_of_heat_carrying_phonons_scattering": 23, "tunnelling_percent_of_conductivity": 4}, "structure": {"cell": {"a": 4.557, "c": 22.413}, "sites": [["Sr", "6c", 0, 0, 0.2449], ["Te", "3a", 0, 0, 0], ["Se", "3b", 0, 0, 0.5]], "relaxed_in": "r²SCAN+rVV10", "starting_structure": "a calculated one from the Alexandria database"}, "ground_state": {"method": "r²SCAN+rVV10", "program": "dft", "energy_above_hull_meV_per_atom": 17, "magnetic_order": "none"}, "notes_on_the_results": {"notes": ["The conductivity would be 53% higher without four-phonon scattering, and 5% lower in the relaxation-time approximation. The rise without four-phonon scattering is more than those collisions' share suggests, partly since it rests on modes with little other scattering, which are sampled coarsely.", "Our own correction for the longest sound waves, which phono3py's mesh samples poorly, gives 4% of the conductivity.", "The grains' walls are taken to scatter every phonon. The conductivity in grains includes 0.15 W/(m K) of tunnelling, which was calculated again with the walls' scattering added to the modes' widths. The values by axis within one grain include tunnelling.", "Tunnelling isn't calculated again for the mean values without four-phonon scattering and with one isotope of each element, but is held at 0.15 W/(m K).", "By the fitted force constants, the lowest optical mode at Γ is 100 cm⁻¹, moving the atoms mostly perpendicular to c, with 100% of its kinetic energy on Sr; and the lowest mode of the waves that double the cell, at q = (0, 0, 3/2), is 54 cm⁻¹, moving the atoms mostly perpendicular to c, with 60% of its kinetic energy on Te and 40% on Sr. A mode can be low because its atoms are heavy, so these shares needn't show which atom is held most loosely.", "A separate calculation of its harmonic spectrum, by frozen waves, found no imaginary mode at its own wavevectors."]}, "run_times": {"this_property": ["Drawing of randomly displaced supercells: 1 s on 4 vCPUs (AMD EPYC).", "r²SCAN+rVV10 single point, 58 runs: from 8 s (16 atoms, 2×2×2 k-mesh) to 26 s (24 atoms, 2×2×2 k-mesh) on 4 vCPUs (AMD EPYC), summing to 18 min.", "r²SCAN+rVV10 single point, 54 runs: from 6 s (20 atoms, 16 k-points) to 27 s (32 atoms, 18 k-points) on 16 vCPUs (AMD EPYC), summing to 11 min.", "r²SCAN DFPT permittivity and Born charges with their ground state (4 atoms, 108 k-points, further k-points of its own for the field's response): 35 s on 4 vCPUs (AMD EPYC).", "phono3py and FourPhonon, phonon Boltzmann transport with three-phonon scattering and randomly sampled four-phonon processes, after a fit of force constants to given forces (4 atoms, 3,249 three-phonon q-points): 2.3 min on 16 vCPUs (AMD EPYC).", "Together these used 4.6 vCPU-hours."]}}